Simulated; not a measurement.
{"formula": "La2OCl3", "space_group": "C2/m", "property": "Bader charges", "method": {"name": "r²SCAN+rVV10, with Bader's analysis of the density", "program": "our DFT code", "known_error": "In our tests on over 100 crystals, our DFT code's and VASP's mean charges of an element differed by 0.01 e in the median, and by about 0.3 e at most, in perchlorates, where our DFT code's match a calculation with all the electrons."}, "notes": ["Sites are numbered by element in the order of the structure's list, and are given only where an element's atoms differ by 0.05 e or more.", "A Bader charge is not an oxidation state: in a salt it's usually smaller, and in an alloy it also counts how the atoms share the space.", "Our own script averages the atoms' charges, and gives any maximum of the density on a bond between two like atoms of a non-metal or metalloid to those atoms.", "The remaining notes are on the crystal's structure and ground state.", "The gap of a halide in r²SCAN+rVV10 is typically 25 to 35% too narrow, by our tests."], "structure": {"cell": {"a": 15.675, "b": 4.142, "c": 10.429, "beta": 116.38}, "sites": [["La", "4i", 0.0904, 0, 0.4471], ["La", "4i", 0.3674, 0, 0.2065], ["O", "4i", 0.0816, 0, 0.6723], ["Cl", "4i", 0.1613, 0, 0.0159], ["Cl", "4i", 0.2676, 0, 0.3841], ["Cl", "4i", 0.4445, 0, 0.7715]], "relaxed_in": "r²SCAN+rVV10", "starting_structure": "a calculated one from the Open Quantum Materials Database"}, "values": {"mean_charges_e": {"La": 1.88, "O": -1.38, "Cl": -0.75}, "charges_of_unlike_sites_e": {"La1": 1.75, "La2": 2.01}, "mean_basin_volumes_Å3": {"La": 21.4, "O": 14.4, "Cl": 30.7}, "electrons_outside_the_atoms_per_formula_unit": 0.11}, "ground_state": {"method": "r²SCAN+rVV10", "program": "our DFT code", "energy_above_hull_meV_per_atom": 26, "magnetic_order": "none"}, "notes_on_the_results": {"notes": ["The density has maxima away from the nuclei, whose 0.11 electrons per formula unit belong to no atom."]}, "run_times": {"this_property": ["Our DFT code, r²SCAN+rVV10 single point with Bader charges (12 atoms, 144 k-points): 26 s on 16 vCPUs (Intel Xeon)."]}}